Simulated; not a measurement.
{"material": "Zn on BAs(001)", "family": "semiconductors under one contact", "design": {"semiconductor": "BAs", "face": "(001)", "contact": "Zn"}, "name": "Zn on BAs(001)", "semiconductor": "BAs", "semiconductor_face": "(001)", "contact": "Zn", "contact_structure": "hcp", "contact_space_group": "P6_3/mmc", "spin": "none, so any magnetic order is left out", "terminating_element": null, "segregated_element": null, "method": "Periodic cells of alternating semiconductor and contact, each with two interfaces and its own orientation of the contact, which takes the strain. The learned potential PET-MAD chose each cell's endings and arrangement. Our DFT code then relaxed all but the semiconductor's middle in r²SCAN (PAW, 480 eV). A barrier joins r²SCAN's Fermi level to the bulk's HSE06 band edges through the electrostatic potential in that middle, with spin–orbit coupling in the valence edge. It and the interface energy are means of the cell's two interfaces. The interface energy is against the bulk semiconductor and the strained contact, whose strain energy is r²SCAN's, at the chemical potentials given, which are in the middle of any range that is left free, and against the pure element for any added atoms. What any stress in that crystal adds to their difference is taken out. The comparison with measurements doesn't test that strain energy. The interface energy with no reservoir has each cell at the potentials that favour it least, of those that the two crystals allow. A relaxation has settled once its forces are under 0.12 eV/Å and the next step promises under 0.03 eV, or once they are under 0.35 eV/Å and two steps have gained under 0.03 eV.", "check_against_measurements": {"summary": "The calculated electron barriers were compared with 84 published values, for cleanly laid metals and a few silicides on 16 semiconductors, and their difference between two semiconductors under one contact was 0.42 eV off (root mean square), or 0.38 eV without two partly finished cases. Diamond, SiC, GaN and ZnO were then set aside, as their barriers had been 0.6 to 1.2 eV off in separate checks of changing the contact, and on the other eleven it was 0.30 eV off, against 0.58 eV for predicting none, with barriers that were 0.16 eV too low on average, and nearly 0.4 eV on ZnS, ZnTe and CdTe. The difference between two contacts on one III–V crystal was worse than predicting none, and so was that between two nitrides or other such compounds on Si or Ge. On Ge, counting a later comparison, six of the seven contacts that were calculated under 0.35 eV measure 0.49 to 0.60. The ordered alloys, InAs, GaSb, AlSb, AlP, BP, BAs, BeTe, CdSe, the polar faces of CdS, compound contacts on any of these but Si and Ge, hole barriers, interface energies and the effect of changing the face are unchecked.", "properties": {"electron barrier": {"bar": "missed, with an error in a change of 0.42 eV, against a bar of 0.40 and 1.50 for predicting no change, once two partly finished cases are counted", "least_change_taken_as_resolved": "0.45 eV"}}, "failed": {"a barrier's change between two contacts on one III–V crystal": "an error in a change of 0.22 eV, against a bar of 0.40 and 0.17 for predicting no change", "a barrier's change between two nitrides or other such compounds on Si or Ge": "an error in a change of 0.36 eV, against a bar of 0.40 and 0.26 for predicting no change"}}, "notes": ["arsenic's chemical potential is against its layers as r²SCAN relaxed them, which lie much further apart than in grey arsenic", "every interface is clean and at 0 K; the search lets the outer 3 to 4 Å of each crystal mix, which for a reactive metal can take up most or all of the contact, as that may be only 11 Å thick", "the search is short and can miss the lowest arrangement, and the barriers have no image lowering or band bending", "the k-mesh is shifted to leave out the zone's centre, so states at a band's very edge aren't sampled; a negative barrier means that the Fermi level lies in the band, and its size is rough", "VASP supplied the band edges' small steps from the k-mesh to the true extrema, and the spin–orbit shift"], "caution": "Some of these results are doubtful; see the notes after them.", "electron_barrier_eV": 1.36, "hole_barrier_eV": 0.4, "hse06_band_gap_eV": 1.76, "interface_energy_J_per_m2": 0.49, "interface_energy_with_no_reservoir_J_per_m2": 0.56, "values_are": "means over the cells", "cells_without_a_result": 0, "barrier_standard_error_eV": 0.1, "barrier_standard_error_is": "from the 0.14 eV by which such a contact's cells usually scatter", "chemical_potentials_against_the_elements_eV": {"B": -0.1, "As": -0.1, "Zn": 0.0}, "cells": [{"contact_face": "(0001)", "contact_strains_percent": [1.3, -5.4], "area_angstrom2": 68.7, "formula": "As66B60Zn74", "electron_barrier_eV": 1.43, "hole_barrier_eV": 0.33, "interface_energy_J_per_m2": 0.46, "rough_electron_barriers_at_the_semiconductors_upper_and_lower_faces_from_the_field_in_its_middle_eV": [1.5, 1.36], "k_mesh": [4, 4, 1], "largest_force_eV_per_angstrom": 0.071, "relaxation_settled": true, "thickest_mixed_layer_angstrom": 0.0, "contact_atoms": 74, "contact_atoms_over_3.6_angstrom_from_the_semiconductors": 57, "structure_from_the_learned_potential": {"lattice_angstrom": [[3.384, 6.769, 0.0], [-6.769, 6.769, 0.0], [-1.166, 3.94, 43.059]], "species": ["Zn", "Zn", "Zn", "Zn", "Zn", "Zn", "Zn", "Zn", "Zn", "Zn", "Zn", "Zn", "Zn", "Zn", "Zn", "Zn", "Zn", "Zn", "Zn", "Zn", "Zn", "Zn", "Zn", "Zn", "As", "As", "As", "As", "As", "As", "B", "B", "B", "B", "B", "B", "As", "As", "As", "As", "As", "As", "B", "B", "B", "B", "B", "B", "As", "As", "As", "As", "As", "As", "B", "B", "B", "B", "B", "B", "As", "As", "As", "As", "As", "As", "B", "B", "B", "B", "B", "B", "As", "As", "As", "As", "As", "As", "B", "B", "B", "B", "B", "B", "As", "As", "As", "As", "As", "As", "B", "B", "B", "B", "B", "B", "As", "As", "As", "As", "As", "As", "B", "B", "B", "B", "B", "B", "As", "As", "As", "As", "As", "As", "B", "B", "B", "B", "B", "B", "As", "As", "As", "As", "As", "As", "B", "B", "B", "B", "B", "B", "As", "As", "As", "As", "As", "As", "B", "B", "B", "B", "B", "B", "As", "As", "As", "As", "As", "As", "Zn", "Zn", "Zn", "Zn", "Zn", "Zn", "Zn", "Zn", "Zn", "Zn", "Zn", "Zn", "Zn", "Zn", "Zn", "Zn", "Zn", "Zn", "Zn", "Zn", "Zn", "Zn", "Zn", "Zn", "Zn", "Zn", "Zn", "Zn", "Zn", "Zn", "Zn", "Zn", "Zn", "Zn", "Zn", "Zn", "Zn", "Zn", "Zn", "Zn", "Zn", "Zn", "Zn", "Zn", "Zn", "Zn", "Zn", "Zn", "Zn", "Zn"], "cartesian_positions_angstrom": [[-2.944, 12.07, -17.249], [-3.694, 5.296, -17.335], [0.073, 7.468, -17.283], [0.235, 3.048, -17.086], [-3.99, 9.656, -17.034], [-2.431, 7.524, -16.735], [2.522, 7.53, -16.508], [-1.154, 5.257, -16.705], [-2.367, 2.987, -16.679], [-4.976, 7.291, -16.358], [-1.579, 10.056, -16.315], [1.416, 5.205, -16.298], [-3.294, 8.657, -14.574], [-3.418, 12.825, -14.536], [-0.545, 8.434, -14.718], [0.809, 1.918, -14.51], [-3.043, 4.363, -14.538], [-0.385, 4.282, -14.378], [-1.617, 2.124, -13.848], [0.869, 6.444, -13.753], [-4.432, 6.423, -13.708], [-1.82, 6.458, -13.743], [-2.051, 10.746, -13.658], [-4.668, 10.73, -13.646], [-5.039, 7.221, -11.369], [-1.696, 2.932, -11.367], [-1.703, 9.744, -11.344], [-5.051, 9.762, -11.324], [1.669, 7.175, -11.343], [-1.699, 7.205, -11.332], [0.016, 0.088, -10.207], [0.001, 3.284, -10.189], [-0.003, 10.056, -10.186], [-3.382, 6.886, -10.154], [-3.374, 10.055, -10.139], [-0.015, 6.874, -10.155], [-3.38, 5.082, -9.092], [-3.374, 11.852, -9.086], [-0.007, 5.076, -9.089], [0.006, 1.687, -8.884], [-0.005, 8.47, -8.861], [-3.378, 8.465, -8.842], [1.692, 5.08, -7.856], [-5.07, 5.08, -7.848], [-1.692, 5.077, -7.848], [1.697, 8.462, -7.715], [-5.08, 8.46, -7.704], [-1.688, 8.465, -7.692], [1.692, 6.743, -6.584], [1.691, 3.415, -6.583], [-1.689, 3.412, -6.583], [-1.69, 6.742, -6.577], [-5.076, 6.743, -6.578], [-1.69, 10.186, -6.575], [-6.77, 6.75, -5.385], [0.0, 3.406, -5.384], [0.002, 6.75, -5.383], [-3.382, 3.405, -5.383], [-3.384, 6.75, -5.382], [-3.386, 10.175, -5.384], [0.0, 1.694, -4.199], [0.001, 5.078, -4.177], [0.001, 8.463, -4.198], [-3.383, 5.078, -4.176], [-3.384, 8.463, -4.198], [-3.385, 11.847, -4.177], [-5.077, 5.077, -2.992], [-5.077, 8.461, -2.992], [1.692, 5.077, -2.992], [-1.692, 1.692, -2.992], [-1.692, 5.077, -2.992], [-1.692, 8.461, -2.992], [-5.077, 6.769, -1.795], [-5.077, 10.154, -1.795], [1.692, 6.769, -1.795], [-1.692, 3.384, -1.795], [-1.692, 6.769, -1.795], [-1.692, 10.154, -1.795], [-3.384, 3.384, -0.598], [-3.384, 6.769, -0.598], [-3.384, 10.154, -0.598], [-6.769, 6.769, -0.598], [0.0, 3.384, -0.598], [0.0, 6.769, -0.598], [-3.384, 5.077, 0.598], [-3.384, 8.461, 0.598], [-3.384, 11.846, 0.598], [0.0, 1.692, 0.598], [0.0, 5.077, 0.598], [0.0, 8.461, 0.598], [-1.692, 1.692, 1.795], [-1.692, 5.077, 1.795], [-1.692, 8.461, 1.795], [-5.077, 5.077, 1.795], [-5.077, 8.461, 1.795], [1.692, 5.077, 1.795], [-1.692, 3.384, 2.992], [-1.692, 6.769, 2.992], [-1.692, 10.154, 2.992], [-5.077, 6.769, 2.992], [-5.077, 10.154, 2.992], [1.692, 6.769, 2.992], [-6.771, 6.767, 4.189], [-0.001, 3.382, 4.188], [-0.0, 6.768, 4.188], [-3.385, 3.383, 4.187], [-3.384, 6.769, 4.189], [-3.384, 10.152, 4.188], [-0.007, 1.69, 5.386], [-0.002, 5.075, 5.383], [0.0, 8.461, 5.384], [-3.383, 5.075, 5.384], [-3.38, 8.462, 5.387], [-3.385, 11.844, 5.384], [-5.079, 8.461, 6.569], [1.689, 5.085, 6.577], [-1.692, 11.831, 6.577], [-1.693, 5.073, 6.582], [-1.684, 8.445, 6.587], [-1.702, 1.703, 6.589], [-5.073, 6.763, 7.754], [1.684, 3.389, 7.76], [-1.679, 10.134, 7.781], [1.677, 6.782, 7.78], [-1.685, 6.75, 7.792], [-1.7, 3.397, 7.796], [0.004, 0.031, 8.934], [-3.39, 10.118, 8.936], [-3.393, 6.723, 8.96], [0.004, 3.43, 8.973], [-0.001, 6.767, 9.02], [-0.002, 10.142, 9.022], [-3.388, 11.847, 10.055], [0.008, 1.748, 10.133], [-3.392, 8.397, 10.126], [-3.4, 5.069, 10.227], [-0.003, 8.448, 10.238], [0.008, 5.087, 10.248], [-5.068, 8.451, 11.329], [1.794, 5.081, 11.354], [-1.788, 11.846, 11.334], [-1.639, 1.692, 11.384], [-1.758, 8.434, 11.395], [-1.71, 5.082, 11.462], [-4.68, 10.134, 12.511], [2.14, 6.773, 12.536], [-5.48, 6.776, 12.515], [-2.088, 10.156, 12.504], [-1.708, 3.36, 12.624], [-1.746, 6.782, 12.648], [0.212, 3.398, 14.128], [-0.267, 10.036, 14.152], [-3.231, 6.921, 14.626], [-0.55, 6.817, 14.851], [1.959, 6.804, 15.084], [-5.658, 6.861, 15.157], [-4.505, 9.142, 15.59], [-1.718, 4.395, 15.667], [-2.011, 9.022, 15.917], [-3.401, 11.518, 16.038], [-4.203, 4.872, 16.052], [0.579, 8.764, 16.18], [0.741, 4.845, 16.144], [-0.233, 2.064, 16.243], [-2.073, 6.376, 17.227], [-2.17, 10.604, 18.274], [-4.723, 10.558, 18.131], [-0.502, 3.798, 18.335], [-5.841, 8.286, 18.527], [-3.008, 3.924, 18.339], [-1.632, 1.515, 18.473], [-3.295, 8.308, 18.492], [0.492, 6.094, 18.493], [-0.799, 8.309, 18.361], [-3.637, 12.773, 18.756], [-4.447, 6.112, 18.352], [-3.343, 11.39, 21.392], [-1.952, 9.175, 20.669], [-0.59, 6.965, 20.776], [0.856, 4.726, 20.762], [-4.485, 9.232, 20.683], [-3.052, 6.867, 21.41], [-1.716, 4.712, 20.499], [-0.259, 2.438, 20.995], [-5.592, 6.935, 20.876], [-4.231, 4.682, 20.689], [0.563, 9.216, 21.345], [1.964, 6.974, 21.035], [-4.17, 12.62, 23.618], [-2.811, 10.374, 23.999], [-1.354, 8.044, 23.174], [0.074, 5.752, 23.867], [-5.288, 10.353, 23.107], [-3.845, 8.079, 23.627], [-2.494, 5.81, 24.08], [-1.111, 3.639, 23.228], [-6.39, 8.086, 23.737], [-4.993, 5.821, 23.229], [-3.653, 3.569, 23.541], [-2.239, 1.359, 23.823]]}, "structure_relaxed_in_r2scan": {"lattice_angstrom": [[3.384, 6.769, 0.0], [-6.769, 6.769, 0.0], [-1.184, 3.91, 43.008]], "species": ["Zn", "Zn", "Zn", "Zn", "Zn", "Zn", "Zn", "Zn", "Zn", "Zn", "Zn", "Zn", "Zn", "Zn", "Zn", "Zn", "Zn", "Zn", "Zn", "Zn", "Zn", "Zn", "Zn", "Zn", "As", "As", "As", "As", "As", "As", "B", "B", "B", "B", "B", "B", "As", "As", "As", "As", "As", "As", "B", "B", "B", "B", "B", "B", "As", "As", "As", "As", "As", "As", "B", "B", "B", "B", "B", "B", "As", "As", "As", "As", "As", "As", "B", "B", "B", "B", "B", "B", "As", "As", "As", "As", "As", "As", "B", "B", "B", "B", "B", "B", "As", "As", "As", "As", "As", "As", "B", "B", "B", "B", "B", "B", "As", "As", "As", "As", "As", "As", "B", "B", "B", "B", "B", "B", "As", "As", "As", "As", "As", "As", "B", "B", "B", "B", "B", "B", "As", "As", "As", "As", "As", "As", "B", "B", "B", "B", "B", "B", "As", "As", "As", "As", "As", "As", "B", "B", "B", "B", "B", "B", "As", "As", "As", "As", "As", "As", "Zn", "Zn", "Zn", "Zn", "Zn", "Zn", "Zn", "Zn", "Zn", "Zn", "Zn", "Zn", "Zn", "Zn", "Zn", "Zn", "Zn", "Zn", "Zn", "Zn", "Zn", "Zn", "Zn", "Zn", "Zn", "Zn", "Zn", "Zn", "Zn", "Zn", "Zn", "Zn", "Zn", "Zn", "Zn", "Zn", "Zn", "Zn", "Zn", "Zn", "Zn", "Zn", "Zn", "Zn", "Zn", "Zn", "Zn", "Zn", "Zn", "Zn"], "cartesian_positions_angstrom": [[-2.932, 12.056, -17.287], [-3.709, 5.296, -17.34], [0.082, 7.461, -17.268], [0.226, 3.017, -17.11], [-4.032, 9.691, -16.938], [-2.436, 7.522, -16.753], [2.527, 7.517, -16.446], [-1.156, 5.222, -16.826], [-2.392, 3.007, -16.665], [-4.977, 7.277, -16.377], [-1.58, 10.033, -16.366], [1.399, 5.223, -16.379], [-3.28, 8.63, -14.574], [-3.409, 12.805, -14.506], [-0.552, 8.439, -14.73], [0.818, 1.937, -14.564], [-3.024, 4.361, -14.497], [-0.372, 4.327, -14.412], [-1.612, 2.173, -13.878], [0.905, 6.458, -13.742], [-4.434, 6.412, -13.691], [-1.784, 6.46, -13.707], [-2.038, 10.718, -13.663], [-4.673, 10.716, -13.632], [-5.039, 7.213, -11.358], [-1.696, 2.934, -11.377], [-1.71, 9.759, -11.335], [-5.05, 9.785, -11.312], [1.662, 7.143, -11.33], [-1.706, 7.197, -11.314], [0.015, 0.08, -10.203], [-0.004, 3.291, -10.187], [-0.002, 10.059, -10.187], [-3.385, 6.881, -10.143], [-3.376, 10.062, -10.129], [-0.018, 6.863, -10.146], [-3.381, 5.078, -9.074], [-3.375, 11.85, -9.066], [-0.012, 5.071, -9.069], [0.001, 1.686, -8.888], [-0.005, 8.47, -8.864], [-3.382, 8.467, -8.841], [1.691, 5.081, -7.846], [-5.07, 5.079, -7.837], [-1.696, 5.076, -7.836], [1.694, 8.461, -7.715], [-5.082, 8.461, -7.704], [-1.689, 8.465, -7.691], [1.691, 6.746, -6.582], [1.689, 3.412, -6.58], [-1.691, 3.408, -6.58], [-1.69, 6.744, -6.574], [-5.076, 6.745, -6.576], [-1.691, 10.182, -6.572], [-6.77, 6.749, -5.384], [-0.001, 3.406, -5.382], [0.002, 6.75, -5.381], [-3.383, 3.404, -5.381], [-3.384, 6.752, -5.38], [-3.387, 10.174, -5.382], [-0.0, 1.693, -4.198], [0.0, 5.078, -4.176], [0.0, 8.462, -4.196], [-3.383, 5.077, -4.176], [-3.385, 8.462, -4.196], [-3.386, 11.847, -4.176], [-5.077, 5.077, -2.992], [-5.077, 8.461, -2.992], [1.692, 5.077, -2.992], [-1.692, 1.692, -2.992], [-1.692, 5.077, -2.992], [-1.692, 8.461, -2.992], [-5.077, 6.769, -1.795], [-5.077, 10.154, -1.795], [1.692, 6.769, -1.795], [-1.692, 3.384, -1.795], [-1.692, 6.769, -1.795], [-1.692, 10.154, -1.795], [-3.384, 3.384, -0.598], [-3.384, 6.769, -0.598], [-3.384, 10.154, -0.598], [-6.769, 6.769, -0.598], [0.0, 3.384, -0.598], [0.0, 6.769, -0.598], [-3.384, 5.077, 0.598], [-3.384, 8.461, 0.598], [-3.384, 11.846, 0.598], [0.0, 1.692, 0.598], [0.0, 5.077, 0.598], [0.0, 8.461, 0.598], [-1.692, 1.692, 1.795], [-1.692, 5.077, 1.795], [-1.692, 8.461, 1.795], [-5.077, 5.077, 1.795], [-5.077, 8.461, 1.795], [1.692, 5.077, 1.795], [-1.692, 3.384, 2.992], [-1.692, 6.769, 2.992], [-1.692, 10.154, 2.992], [-5.077, 6.769, 2.992], [-5.077, 10.154, 2.992], [1.692, 6.769, 2.992], [-6.77, 6.769, 4.187], [0.0, 3.384, 4.187], [0.001, 6.769, 4.188], [-3.386, 3.384, 4.187], [-3.385, 6.769, 4.187], [-3.384, 10.154, 4.187], [-0.005, 1.692, 5.384], [-0.001, 5.076, 5.384], [-0.0, 8.461, 5.384], [-3.384, 5.076, 5.383], [-3.381, 8.461, 5.384], [-3.385, 11.846, 5.382], [-5.078, 8.463, 6.567], [1.693, 5.085, 6.577], [-1.694, 11.836, 6.575], [-1.693, 5.074, 6.581], [-1.686, 8.449, 6.585], [-1.7, 1.703, 6.586], [-5.074, 6.766, 7.753], [1.688, 3.389, 7.759], [-1.683, 10.138, 7.777], [1.68, 6.784, 7.779], [-1.686, 6.75, 7.79], [-1.703, 3.398, 7.794], [0.005, 0.033, 8.934], [-3.388, 10.12, 8.939], [-3.393, 6.725, 8.958], [0.005, 3.428, 8.966], [-0.0, 6.77, 9.013], [-0.008, 10.146, 9.014], [-3.385, 11.851, 10.059], [0.01, 1.75, 10.131], [-3.392, 8.394, 10.131], [-3.404, 5.069, 10.223], [-0.007, 8.454, 10.229], [0.01, 5.088, 10.234], [-5.069, 8.456, 11.334], [1.785, 5.079, 11.344], [-1.785, 11.848, 11.341], [-1.647, 1.696, 11.372], [-1.75, 8.437, 11.394], [-1.707, 5.078, 11.448], [-4.693, 10.142, 12.49], [2.116, 6.772, 12.511], [-5.483, 6.782, 12.513], [-2.068, 10.154, 12.497], [-1.705, 3.36, 12.601], [-1.739, 6.775, 12.656], [0.229, 3.428, 14.09], [-0.256, 10.133, 14.135], [-3.219, 6.934, 14.631], [-0.54, 6.826, 14.859], [1.985, 6.781, 15.028], [-5.644, 6.858, 15.117], [-4.49, 9.13, 15.661], [-1.7, 4.381, 15.72], [-1.992, 9.02, 15.901], [-3.374, 11.517, 16.074], [-4.17, 4.906, 16.106], [0.579, 8.762, 16.139], [0.767, 4.834, 16.128], [-0.236, 2.082, 16.217], [-2.101, 6.321, 17.352], [-2.172, 10.593, 18.272], [-4.724, 10.54, 18.146], [-0.525, 3.78, 18.371], [-5.866, 8.278, 18.531], [-3.022, 3.904, 18.416], [-1.645, 1.482, 18.424], [-3.327, 8.316, 18.464], [0.456, 6.102, 18.437], [-0.822, 8.295, 18.379], [-3.714, 12.775, 18.866], [-4.495, 6.106, 18.433], [-3.342, 11.406, 21.381], [-1.928, 9.183, 20.671], [-0.535, 6.97, 20.811], [0.929, 4.737, 20.619], [-4.447, 9.198, 20.743], [-3.036, 6.893, 21.368], [-1.68, 4.739, 20.576], [-0.227, 2.459, 20.96], [-5.606, 6.938, 20.874], [-4.226, 4.694, 20.76], [0.598, 9.219, 21.261], [1.99, 6.976, 21.26], [-4.165, 12.595, 23.725], [-2.828, 10.358, 23.905], [-1.373, 8.037, 23.196], [0.062, 5.777, 23.693], [-5.312, 10.403, 23.022], [-3.871, 8.076, 23.565], [-2.507, 5.775, 24.059], [-1.12, 3.61, 23.216], [-6.401, 8.09, 23.541], [-4.996, 5.828, 23.21], [-3.67, 3.566, 23.454], [-2.242, 1.338, 23.811]]}}, {"contact_face": "(10-10)", "contact_strains_percent": [6.9, 2.2], "area_angstrom2": 68.7, "formula": "As54B48Zn54", "electron_barrier_eV": 1.3, "hole_barrier_eV": 0.46, "interface_energy_J_per_m2": 0.51, "rough_electron_barriers_at_the_semiconductors_upper_and_lower_faces_from_the_field_in_its_middle_eV": [1.38, 1.21], "k_mesh": [4, 4, 1], "largest_force_eV_per_angstrom": 0.062, "relaxation_settled": true, "thickest_mixed_layer_angstrom": 0.0, "contact_atoms": 54, "contact_atoms_over_3.6_angstrom_from_the_semiconductors": 40, "structure_from_the_learned_potential": {"lattice_angstrom": [[3.384, 6.769, 0.0], [-6.769, 6.769, 0.0], [-1.275, -2.332, 33.568]], "species": ["Zn", "Zn", "Zn", "Zn", "Zn", "Zn", "Zn", "Zn", "Zn", "Zn", "Zn", "Zn", "Zn", "Zn", "Zn", "Zn", "Zn", "Zn", "As", "As", "As", "As", "As", "As", "B", "B", "B", "B", "B", "B", "As", "As", "As", "As", "As", "As", "B", "B", "B", "B", "B", "B", "As", "As", "As", "As", "As", "As", "B", "B", "B", "B", "B", "B", "As", "As", "As", "As", "As", "As", "B", "B", "B", "B", "B", "B", "As", "As", "As", "As", "As", "As", "B", "B", "B", "B", "B", "B", "As", "As", "As", "As", "As", "As", "B", "B", "B", "B", "B", "B", "As", "As", "As", "As", "As", "As", "B", "B", "B", "B", "B", "B", "As", "As", "As", "As", "As", "As", "B", "B", "B", "B", "B", "B", "As", "As", "As", "As", "As", "As", "Zn", "Zn", "Zn", "Zn", "Zn", "Zn", "Zn", "Zn", "Zn", "Zn", "Zn", "Zn", "Zn", "Zn", "Zn", "Zn", "Zn", "Zn", "Zn", "Zn", "Zn", "Zn", "Zn", "Zn", "Zn", "Zn", "Zn", "Zn", "Zn", "Zn", "Zn", "Zn", "Zn", "Zn", "Zn", "Zn"], "cartesian_positions_angstrom": [[-0.169, 1.085, -14.011], [-0.544, 9.8, -13.172], [-0.171, 5.317, -13.172], [-4.457, 7.487, -12.876], [-1.337, 3.132, -12.717], [-2.854, 5.29, -12.928], [-2.992, 9.714, -13.272], [1.342, 3.128, -12.634], [0.946, 7.606, -12.865], [-1.679, 7.529, -12.719], [-5.418, 5.184, -12.186], [2.152, 5.567, -11.913], [-6.633, 7.697, -11.455], [-2.949, 3.449, -10.784], [-3.236, 6.768, -10.725], [-0.235, 6.702, -10.761], [-0.022, 3.385, -10.591], [-3.604, 10.36, -10.689], [-3.384, 8.548, -9.063], [-0.015, 5.074, -8.944], [-3.376, 5.043, -8.966], [0.003, 8.495, -9.048], [0.01, 1.228, -8.949], [-3.397, 12.168, -8.888], [-1.694, 8.495, -7.843], [-1.706, 5.076, -7.768], [-5.047, 8.414, -7.815], [1.665, 8.397, -7.809], [-5.061, 5.105, -7.758], [1.675, 5.117, -7.739], [-1.696, 6.79, -6.594], [1.689, 3.372, -6.619], [-1.672, 3.359, -6.604], [-1.699, 10.154, -6.597], [-5.026, 6.775, -6.543], [1.657, 6.772, -6.523], [-6.759, 6.774, -5.38], [0.007, 3.381, -5.398], [-0.028, 6.781, -5.365], [-3.378, 3.377, -5.405], [-3.358, 6.774, -5.36], [-3.388, 10.146, -5.401], [0.004, 1.698, -4.189], [-0.006, 5.076, -4.193], [-0.007, 8.468, -4.184], [-3.372, 5.07, -4.191], [-3.38, 8.467, -4.186], [-3.388, 11.842, -4.194], [-5.077, 5.077, -2.992], [-5.077, 8.461, -2.992], [1.692, 5.077, -2.992], [-1.692, 1.692, -2.992], [-1.692, 5.077, -2.992], [-1.692, 8.461, -2.992], [-5.077, 6.769, -1.795], [-5.077, 10.154, -1.795], [1.692, 6.769, -1.795], [-1.692, 3.384, -1.795], [-1.692, 6.769, -1.795], [-1.692, 10.154, -1.795], [-3.384, 3.384, -0.598], [-3.384, 6.769, -0.598], [-3.384, 10.154, -0.598], [-6.769, 6.769, -0.598], [0.0, 3.384, -0.598], [0.0, 6.769, -0.598], [-3.384, 5.077, 0.598], [-3.384, 8.461, 0.598], [-3.384, 11.846, 0.598], [0.0, 1.692, 0.598], [0.0, 5.077, 0.598], [0.0, 8.461, 0.598], [-1.692, 1.692, 1.795], [-1.692, 5.077, 1.795], [-1.692, 8.461, 1.795], [-5.077, 5.077, 1.795], [-5.077, 8.461, 1.795], [1.692, 5.077, 1.795], [-1.692, 3.384, 2.992], [-1.692, 6.769, 2.992], [-1.692, 10.154, 2.992], [-5.077, 6.769, 2.992], [-5.077, 10.154, 2.992], [1.692, 6.769, 2.992], [-6.769, 6.756, 4.185], [0.001, 3.386, 4.174], [0.0, 6.777, 4.187], [-3.393, 3.396, 4.194], [-3.387, 6.77, 4.194], [-3.379, 10.14, 4.19], [0.009, 1.689, 5.359], [-0.005, 5.078, 5.365], [-0.012, 8.477, 5.388], [-3.389, 5.09, 5.4], [-3.379, 8.45, 5.398], [-3.37, 11.826, 5.383], [-1.681, 1.726, 6.543], [1.691, 5.036, 6.545], [-1.684, 5.112, 6.568], [-5.084, 8.421, 6.574], [-1.698, 11.844, 6.626], [-1.695, 8.467, 6.623], [1.703, 6.766, 7.656], [-5.084, 10.09, 7.751], [-1.678, 3.445, 7.74], [-1.677, 6.769, 7.822], [-5.09, 6.769, 7.843], [-1.695, 10.157, 7.84], [0.001, 3.387, 8.959], [0.104, 6.761, 8.922], [3.28, 6.758, 8.966], [-3.443, 10.145, 9.006], [-3.327, 3.41, 8.979], [-3.375, 6.765, 9.046], [-0.411, 1.712, 10.164], [0.39, 5.076, 10.14], [-3.778, 11.843, 10.167], [0.388, 8.459, 10.088], [-3.391, 5.062, 10.251], [-3.376, 8.466, 10.253], [-1.918, 11.944, 11.83], [-5.169, 8.192, 11.869], [-1.511, 5.153, 11.781], [-1.416, 8.403, 11.757], [-0.722, 2.204, 12.875], [-6.131, 6.694, 13.744], [0.219, 9.076, 13.707], [-0.989, 6.797, 13.744], [0.442, 4.518, 13.31], [-4.68, 4.47, 14.218], [-4.018, 11.357, 14.422], [-2.591, 9.129, 13.89], [1.564, 6.83, 13.958], [-2.107, 4.544, 14.168], [-5.231, 9.123, 14.239], [-3.622, 6.815, 13.848], [-0.913, 2.911, 15.771], [-0.334, 5.425, 16.001], [-2.117, 7.495, 15.951], [-2.549, 10.193, 16.273], [-7.953, 5.94, 16.815], [1.499, 3.502, 16.625], [0.516, 7.899, 16.202], [-3.25, 3.639, 16.425], [-4.399, 5.945, 16.357], [-6.17, 7.765, 16.228], [-0.74, 4.12, 18.191], [-2.439, 6.094, 18.165], [-3.905, 8.189, 17.614], [-3.415, 10.49, 18.641], [-1.319, 1.474, 18.278], [-0.006, 6.632, 18.405], [-1.286, 8.794, 18.12], [-4.294, 4.478, 18.563], [-5.991, 6.517, 18.453], [-5.715, 9.246, 19.062]]}, "structure_relaxed_in_r2scan": {"lattice_angstrom": [[3.384, 6.769, 0.0], [-6.769, 6.769, 0.0], [-1.285, -2.395, 33.523]], "species": ["Zn", "Zn", "Zn", "Zn", "Zn", "Zn", "Zn", "Zn", "Zn", "Zn", "Zn", "Zn", "Zn", "Zn", "Zn", "Zn", "Zn", "Zn", "As", "As", "As", "As", "As", "As", "B", "B", "B", "B", "B", "B", "As", "As", "As", "As", "As", "As", "B", "B", "B", "B", "B", "B", "As", "As", "As", "As", "As", "As", "B", "B", "B", "B", "B", "B", "As", "As", "As", "As", "As", "As", "B", "B", "B", "B", "B", "B", "As", "As", "As", "As", "As", "As", "B", "B", "B", "B", "B", "B", "As", "As", "As", "As", "As", "As", "B", "B", "B", "B", "B", "B", "As", "As", "As", "As", "As", "As", "B", "B", "B", "B", "B", "B", "As", "As", "As", "As", "As", "As", "B", "B", "B", "B", "B", "B", "As", "As", "As", "As", "As", "As", "Zn", "Zn", "Zn", "Zn", "Zn", "Zn", "Zn", "Zn", "Zn", "Zn", "Zn", "Zn", "Zn", "Zn", "Zn", "Zn", "Zn", "Zn", "Zn", "Zn", "Zn", "Zn", "Zn", "Zn", "Zn", "Zn", "Zn", "Zn", "Zn", "Zn", "Zn", "Zn", "Zn", "Zn", "Zn", "Zn"], "cartesian_positions_angstrom": [[-0.171, 1.198, -14.097], [-0.536, 9.83, -13.189], [-0.149, 5.33, -13.181], [-4.46, 7.528, -12.868], [-1.314, 3.162, -12.764], [-2.789, 5.312, -13.015], [-2.973, 9.775, -13.273], [1.358, 3.127, -12.615], [0.99, 7.613, -12.868], [-1.671, 7.558, -12.745], [-5.374, 5.226, -12.172], [2.143, 5.555, -11.906], [-6.64, 7.684, -11.506], [-2.833, 3.428, -10.814], [-3.168, 6.729, -10.754], [-0.288, 6.75, -10.773], [-0.069, 3.387, -10.589], [-3.631, 10.358, -10.678], [-3.388, 8.507, -9.052], [-0.011, 5.109, -8.942], [-3.385, 5.006, -8.945], [-0.001, 8.533, -8.998], [-0.001, 1.238, -8.964], [-3.406, 12.132, -8.875], [-1.708, 8.496, -7.828], [-1.699, 5.072, -7.767], [-5.06, 8.404, -7.823], [1.68, 8.401, -7.803], [-5.076, 5.086, -7.752], [1.672, 5.106, -7.732], [-1.699, 6.786, -6.588], [1.677, 3.359, -6.612], [-1.672, 3.356, -6.593], [-1.709, 10.152, -6.577], [-5.037, 6.768, -6.546], [1.653, 6.768, -6.522], [-6.766, 6.77, -5.377], [0.003, 3.371, -5.388], [-0.027, 6.777, -5.358], [-3.381, 3.372, -5.399], [-3.364, 6.775, -5.363], [-3.399, 10.141, -5.393], [0.003, 1.69, -4.181], [-0.006, 5.069, -4.186], [-0.007, 8.466, -4.178], [-3.375, 5.069, -4.19], [-3.384, 8.465, -4.178], [-3.389, 11.84, -4.19], [-5.077, 5.077, -2.992], [-5.077, 8.461, -2.992], [1.692, 5.077, -2.992], [-1.692, 1.692, -2.992], [-1.692, 5.077, -2.992], [-1.692, 8.461, -2.992], [-5.077, 6.769, -1.795], [-5.077, 10.154, -1.795], [1.692, 6.769, -1.795], [-1.692, 3.384, -1.795], [-1.692, 6.769, -1.795], [-1.692, 10.154, -1.795], [-3.384, 3.384, -0.598], [-3.384, 6.769, -0.598], [-3.384, 10.154, -0.598], [-6.769, 6.769, -0.598], [0.0, 3.384, -0.598], [0.0, 6.769, -0.598], [-3.384, 5.077, 0.598], [-3.384, 8.461, 0.598], [-3.384, 11.846, 0.598], [0.0, 1.692, 0.598], [0.0, 5.077, 0.598], [0.0, 8.461, 0.598], [-1.692, 1.692, 1.795], [-1.692, 5.077, 1.795], [-1.692, 8.461, 1.795], [-5.077, 5.077, 1.795], [-5.077, 8.461, 1.795], [1.692, 5.077, 1.795], [-1.692, 3.384, 2.992], [-1.692, 6.769, 2.992], [-1.692, 10.154, 2.992], [-5.077, 6.769, 2.992], [-5.077, 10.154, 2.992], [1.692, 6.769, 2.992], [-6.77, 6.76, 4.185], [0.001, 3.385, 4.177], [0.001, 6.78, 4.185], [-3.391, 3.396, 4.192], [-3.386, 6.769, 4.189], [-3.38, 10.141, 4.192], [0.004, 1.69, 5.365], [-0.001, 5.082, 5.363], [-0.009, 8.479, 5.388], [-3.396, 5.092, 5.399], [-3.38, 8.445, 5.4], [-3.377, 11.829, 5.385], [-1.684, 1.727, 6.546], [1.69, 5.042, 6.549], [-1.684, 5.118, 6.561], [-5.087, 8.42, 6.576], [-1.704, 11.846, 6.622], [-1.691, 8.466, 6.618], [1.698, 6.77, 7.668], [-5.088, 10.091, 7.751], [-1.682, 3.451, 7.736], [-1.679, 6.771, 7.821], [-5.099, 6.765, 7.843], [-1.701, 10.156, 7.831], [-0.003, 3.392, 8.955], [0.093, 6.769, 8.926], [3.279, 6.764, 8.976], [-3.438, 10.139, 9.004], [-3.338, 3.411, 8.971], [-3.381, 6.76, 9.04], [-0.417, 1.722, 10.15], [0.381, 5.076, 10.117], [-3.759, 11.84, 10.16], [0.357, 8.468, 10.082], [-3.387, 5.062, 10.241], [-3.378, 8.458, 10.239], [-1.905, 12.001, 11.829], [-5.192, 8.168, 11.843], [-1.491, 5.123, 11.769], [-1.43, 8.354, 11.752], [-0.714, 2.224, 12.859], [-6.103, 6.71, 13.774], [0.232, 9.07, 13.663], [-0.979, 6.787, 13.763], [0.49, 4.524, 13.277], [-4.668, 4.476, 14.222], [-4.0, 11.369, 14.456], [-2.53, 9.115, 13.909], [1.576, 6.85, 13.992], [-2.045, 4.508, 14.177], [-5.199, 9.136, 14.209], [-3.587, 6.801, 13.87], [-0.924, 2.926, 15.864], [-0.347, 5.431, 15.992], [-2.108, 7.479, 15.965], [-2.535, 10.204, 16.276], [-7.954, 5.981, 16.724], [1.53, 3.52, 16.59], [0.502, 7.919, 16.164], [-3.274, 3.63, 16.393], [-4.41, 5.946, 16.33], [-6.139, 7.802, 16.218], [-0.725, 4.116, 18.208], [-2.462, 6.038, 18.152], [-3.904, 8.163, 17.643], [-3.461, 10.508, 18.629], [-1.312, 1.426, 18.269], [-0.044, 6.657, 18.369], [-1.32, 8.799, 18.117], [-4.377, 4.49, 18.527], [-5.985, 6.502, 18.417], [-5.73, 9.243, 19.041]]}}], "notes_on_the_results": {"notes": ["in cells 1 and 2 the two interfaces together are rich in the semiconductor's anions, as the search could choose among a face's endings and add atoms; a real contact with fewer to draw on could have another barrier", "the search could add or remove atoms at the chemical potentials given, as if from a reservoir, and the interface energy includes what that gained; had the two crystals been their only source, with pure elements left over, the same cells would give 0.56 J/m², or less if those elements reacted in turn", "in cell 2 the thin contact has sheared, changed its structure or lost its order, as most atoms in its middle have left its crystal's sites, and the interface energy includes what that gained", "the learned potential has this contact's own cell up to 12% from r²SCAN's, so its choice of cells is less sure"]}, "run_times": ["structure search with the learned potential PET-MAD, 2 runs (156 to 200 atoms): 1,366 to 1,802 s each on 16 vCPUs (AMD EPYC).", "r²SCAN relaxation in our DFT code, 2 runs (156 to 200 atoms): 171 to 182 s each on 16 vCPUs (AMD EPYC).", "r²SCAN single point in our DFT code (200 atoms): 1,239 s on 60 vCPUs (Intel Xeon).", "r²SCAN single point in our DFT code (156 atoms): 177 s on 16 vCPUs (AMD EPYC).", "r²SCAN relaxation of the bulk contact, strained and unstrained, in our DFT code, 2 runs (2 atoms): 633 to 681 s each on 4 vCPUs (Intel Xeon)."]}